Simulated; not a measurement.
{"formula": "La5Au2Zn", "space_group": "I4/mcm", "property": "relaxed structure and formation energy", "method": {"name": "r²SCAN", "program": "our DFT code", "known_error": "On alloys and other crystals with few anions or none in our tests, it missed measured formation enthalpies by 0.05 eV per atom and volumes by 1.5% on average. Its competing phases and elements may have used any of our builds. Put on one zero, their energies agreed within 0.13 meV per atom in nine of ten, but about one magnetic run in fifty ended in another state."}, "notes": ["The values with spin–orbit coupling rest on a further run, with no atom moved and the spins started along c. All the others leave it out. In our tests on six compounds, our DFT code and VASP differed by 0.01 eV per atom on average in the coupling's effect on the formation energy.", "The hull is built from a list of measured and predicted phases of these elements, in the same method. Most of those were relaxed by a learned potential and then loosely by DFT, which in a few left the potential's cell as it was.", "In our tests the cohesive energies of 22 transition metals missed by 0.4 eV per atom on average, and a compound carries its elements' errors in proportion.", "The states at the Fermi level are averaged over about 0.1 eV.", "A label such as La1 counts that element's sites, in the structure's order.", "The formation energy is relative to double hcp La, fcc Au and hcp Zn.", "Our list of phases has no other structure of this formula, so none was compared."], "caution": "Some of these results are doubtful; see the notes after them.", "values": {"formation_energy_eV_per_atom": -0.512, "energy_above_hull_meV_per_atom": 44, "cohesive_energy_eV_per_atom": 4.01, "band_gap_eV": 0.0, "states_at_fermi_level_per_eV_per_atom": 0.99, "unenhanced_sommerfeld_coefficient_mJ_per_K2_per_mol_of_atoms": 2.34, "density_g_per_cm3": 8.13, "volume_Å3_per_atom": 29.47, "magnetic_order": "ferromagnetic", "kind_of_order_is_decided_in_this_method": false, "net_moment_μB_per_formula_unit": 0.76, "formation_energy_with_spin_orbit_eV_per_atom": -0.531, "band_gap_with_spin_orbit_eV": 0.0, "states_at_fermi_level_with_spin_orbit_per_eV_per_atom": 0.96, "dimensions_of_bonding": 3, "is_polar": false, "nearest_neighbours_Å": {"Au–Au": 3.16, "La–Au": 3.16, "La–Zn": 3.25}, "neighbours": {"La1": "2 Zn at 3.25 Å, 4 Au at 3.34 Å and 8 La at 3.74 Å", "La2": "3 Au (2 at 3.16 and 1 at 3.17 Å), 7 La at 3.40 to 3.87 Å and 2 Zn at 3.46 Å", "Au": "1 Au at 3.16 Å and 8 La (4 at 3.16, 2 at 3.17 and 2 at 3.34 Å)", "Zn": "10 La (2 at 3.25 and 8 at 3.46 Å)"}, "lowest_mixture_of_other_formulas": [{"formula": "La2Au", "space_group": "Pnma", "share_of_atoms": 0.75, "formation_energy_eV_per_atom": -0.632, "structure_is_from": "the Materials Project"}, {"formula": "LaZn", "space_group": "Pm-3m", "share_of_atoms": 0.25, "formation_energy_eV_per_atom": -0.329, "structure_is_from": "the Materials Project"}], "energy_above_that_mixture_meV_per_atom": 44}, "structure": {"cell": {"a": 8.52, "c": 12.991}, "sites": [["La", "4c", 0, 0, 0], ["La", "16l", 0.1604, 0.6604, 0.1491], ["Au", "8h", 0.369, 0.869, 0], ["Zn", "4a", 0, 0, 0.25]], "relaxed_in": "r²SCAN", "before_relaxation": {"source": "a guess, made by putting other elements into a known structure and scaling its cell", "space_group": "I4/mcm", "cell": {"a": 7.922, "c": 14.66}, "sites": [["La", "4c", 0, 0, 0], ["La", "16l", 0.167, 0.667, 0.1372], ["Au", "8h", 0.3821, 0.8821, 0], ["Zn", "4a", 0, 0, 0.25]]}}, "notes_on_the_results": {"notes": ["DFT reaches this structure both by itself and after a learned potential has taken the relaxation's first steps. No distortion of lower symmetry was looked for, except any that an order of spins or orbitals brings, so the crystal may be unstable against one.", "The crystal's relaxation moved far from the starting structure.", "The magnetic order is undecided, since a rougher run with opposed spins, which are slight within the atomic spheres, ended near or below parallel spins and wasn't followed up. DFT often gives a metal weak moments that the real one lacks, so this one's may not be real."]}, "run_times": {"relaxation_and_ground_state": ["The learned potential PET-MAD, first guess at the structure, which DFT may not use (16 atoms): 15 s on 4 vCPUs (AMD EPYC).", "Our DFT code, r²SCAN single point, 7 runs (16 atoms): from 14 s (75 k-points, light settings) to 3.1 min (75 k-points, spin-polarised, light settings) on 4 vCPUs, summing to 7.9 min.", "Our DFT code, r²SCAN single point, 4 runs (16 atoms, spin-polarised): from 24 s to 54 s (both of those: 75 k-points, light settings) on 16 vCPUs (AMD EPYC), summing to 2.6 min.", "Our DFT code, r²SCAN relaxation, 4 runs (16 atoms, spin-polarised): from 12 s (32 k-points, 2 steps) to 57 s (5×5×5 k-mesh, 7 steps) on 16 vCPUs (AMD EPYC), summing to 2.4 min.", "Our DFT code, r²SCAN single point with band energies (16 atoms, 200 k-points, bands at 61 k-points, spin-polarised): 70 s on 16 vCPUs (AMD EPYC).", "Our DFT code, r²SCAN single point with density of states (16 atoms, 75 k-points, 600-point k-mesh for the density of states, spin-polarised): 37 s on 16 vCPUs (AMD EPYC).", "Our DFT code, r²SCAN+SOC single point with density of states (16 atoms, 75 k-points, 600-point k-mesh for the density of states): 2.7 min on 16 vCPUs (AMD EPYC).", "Together these used 3.1 vCPU-hours."]}}